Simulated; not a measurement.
{"formula": "Ag2AlTeSe4", "space_group": "P1", "property": "plasma frequency and Fermi velocity", "method": {"name": "r²SCAN+rVV10", "program": "The DFT code and BoltzTraP2 26.3.1", "known_error": "In our tests on 28 metals, its plasma frequencies missed the measured ones by 13% in the median and were mostly too high, most of all in the magnets Fe and FeSn, at 1.7 and 2.6 times the measured."}, "notes": ["BoltzTraP2 interpolated the bands from 568 irreducible k-points. The sums over the Fermi surface are at 300 K, without spin–orbit coupling. The plasma frequency is Drude's, unscreened. All electrons are taken to have one mean free path λ, which isn't calculated. Correlations that make electrons heavier are left out."], "structure": {"cell": {"a": 5.637, "b": 6.299, "c": 6.71, "alpha": 109.04, "beta": 109.44, "gamma": 96.75}, "sites": [["Ag", "1a", 0, 0, 0], ["Ag", "1a", 0.0694, 0.7767, 0.5779], ["Al", "1a", 0.6817, 0.2647, 0.5646], ["Te", "1a", 0.6445, 0.4948, 0.1126], ["Se", "1a", 0.0442, 0.5731, 0.8471], ["Se", "1a", 0.3567, 0.3911, 0.3174], ["Se", "1a", 0.5439, 0.0694, 0.7773], ["Se", "1a", 0.8409, -0.0081, 0.3387]], "relaxed_in": "r²SCAN+rVV10", "starting_structure": "a calculated one from the Alexandria database"}, "values": {"plasma_frequency_eV": 1.76, "rms_fermi_velocity_1e5_m_per_s": 2.85, "resistivity_times_mean_free_path_1e-16_ohm_m2": 47.6, "lowest_plasma_frequency_eV": 1.08, "highest_plasma_frequency_eV": 2.16, "resistivity_times_mean_free_path_along_best_axis_1e-16_ohm_m2": 33.1, "resistivity_times_mean_free_path_along_worst_axis_1e-16_ohm_m2": 109}, "ground_state": {"method": "r²SCAN+rVV10", "program": "dft", "energy_above_hull_meV_per_atom": 118, "magnetic_order": "none"}, "notes_on_the_results": {"notes": ["The plasma frequency is 2.16 eV at 21° from [1−10], 1.87 at 14° from [111] and 1.08 at 15° from c, with a root mean square of 1.76. On their own k-mesh, these sums have 0.37 states per eV and atom at the Fermi level.", "The resistivity times λ is 33.1 × 10⁻¹⁶ Ω m² at 21° from a, 42.5 at 19° from [111] and 109 at 16° from c, with a harmonic mean of 47.6."]}, "run_times": {"this_property": ["r²SCAN+rVV10 single point with band energies, 3 runs (8 atoms, 252 k-points): from 23 s (bands at 196 k-points) to 34 s (bands at 320 k-points) on 16 vCPUs (AMD EPYC), summing to 86 s.", "BoltzTraP2, band interpolation and Boltzmann transport, 2 runs (8 atoms, 2 bands): 2 s (196 irreducible k-points) and 3 s (568 irreducible k-points) on 4 vCPUs (Intel Xeon).", "Together these used 23 vCPU-minutes."]}}